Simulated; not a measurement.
{"formula": "U2(C2O4)F6·2H2O", "space_group": "C2/c", "property": "lattice thermal conductivity", "of": {"temperature_K": 300}, "method": {"name": "the phonons' Boltzmann equation with three-phonon, four-phonon and isotope scattering but none by spins, and wave-like tunnelling between branches, on forces from r²SCAN+U", "program": "The DFT code, and phono3py 4.13, with our own scripts for the force constants, the four-phonon rates and the isotopes' scattering", "known_error": "In our test of r²SCAN near 300 K on 44 crystals that are bonded in three dimensions, it lay typically 13% above single crystals' measured values and 50% above polycrystals', and one in ten was off by a factor of 2. None of those was a metal or a magnet, or held hydrogen. Our first tests had four-phonon rates from the quartic constants alone. With this record's method, on r²SCAN's or r²SCAN+rVV10's forces from the DFT code, 68 crystals' conductivities near 300 K lay a median of 12% above their measured values, and missed them by a factor of 1.3 on average. Most of those have no molecular ion."}, "notes": ["The conductivity is a mean over directions, for the perfect lattice as it is at 0 K, whether or not that survives to this temperature.", "The force constants were fitted to the forces in 70 randomly displaced supercells, with Born charges found by perturbation theory with PBEsol+U, on the crystal as relaxed in that, with a U of 4 eV on uranium.", "The forces are those of the antiferromagnetic state that was calculated, at 0 K. Heat that the spins carry is left out, and so is their scattering of phonons. That scattering would lower the lattice's part, above all where the spins are disordered. In our test at 300 K, MnF₂, MnO and MnTe, and NiO and Fe₂O₃ with a U, came out at 0.7 to 1.4 times their measured conductivities, but Cr₂O₃ at 3.4 times.", "The strongest bonds set the cubic forces' share, which says little of a loosely held atom.", "The carriers' medians are weighted by the heat that each mode carries, and that of the free path needn't be the product of the other two. These medians follow whichever modes still carry the heat, so more scattering can raise them.", "The carriers' speed along a direction is only its part that way, and the figures that name no direction are of the mean.", "Branches are counted from the lowest at each wavevector.", "The phonons' mesh has 150 wavevectors, and a listed mode's share of the heat is that of all its equivalent wavevectors together. The modes nearest Γ also stand for the longer waves that the mesh misses, so their shares, and those of the lowest frequencies, depend on the mesh.", "Tunnelling between branches is in the conductivity, and is left out of the shares of the heat and of the medians.", "Hydrogen's zero-point motion is large, and its effect on the force constants is left out. In our test, r²SCAN gave LiH 1.5 times its measured conductivity, and NaH 3 times a pressed pellet's.", "The heat capacity and the diffusivity too are the vibrations' alone.", "Wavevectors q are in the reciprocal axes of the conventional cell.", "The vibrations are calculated without spin–orbit coupling, which can shift them with such heavy atoms.", "The remaining notes are on the crystal's structure and ground state.", "The ground state's moments on uranium are the spins alone, without the orbital moments that spin–orbit coupling brings. The real moments on uranium, and their order, may be quite different, or they may vanish.", "In our tests on UO₂, CeO₂ and CeF₃, the gap in r²SCAN+U was about 1 to 3 eV too narrow (against the measured gaps in Chen and Kaltsoyannis, J. Phys. Chem. C 126, 11426, 2022; Lukens et al., Chemical Science, 2023; and Itoh et al., Journal of Luminescence, 2009).", "With spin–orbit coupling a gap in r²SCAN+U is usually too narrow, so it needn't be nearer the real one than the gap without.", "r²SCAN+U can choose the wrong magnetic order, or give one to a crystal that really has none."], "caution": "The crystal's structure or ground state is in some doubt; see the notes after the results.", "values": {"conductivity_W_per_m_K": 2.4, "conductivity_by_axis_W_per_m_K": {"a": 2.4, "b": 1.5, "c": 3.0}, "principal_conductivities_W_per_m_K": [1.5, 2.0, 3.6], "isotopically_pure_conductivity_W_per_m_K": 2.4, "conductivity_in_100_nm_grains_W_per_m_K": 1.8, "conductivity_by_axis_within_one_100_nm_grain_W_per_m_K": {"a": 1.8, "b": 1.2, "c": 2.2}, "frequency_below_which_heat_is_carried_in_100_nm_grains_cm-1": {"50%": 45, "90%": 142}, "percent_of_heat_by_the_lowest_three_branches_in_100_nm_grains": 72, "lattice_thermal_diffusivity_mm2_per_s": 0.97, "isochoric_heat_capacity_MJ_per_m3_K": 2.43, "heat_carriers": {"median_free_path_nm": 28, "median_speed_km_per_s": 2.6, "median_lifetime_ps": 10, "percent_of_heat_capacity_that_carries_half_the_heat": 0.54}, "heat_carriers_along_the_best_direction": {"median_speed_km_per_s": 2.2, "median_lifetime_ps": 10, "percent_of_heat_capacity_that_carries_half_the_heat": 0.33}, "heat_carriers_along_the_worst_direction": {"median_speed_km_per_s": 1.7, "median_lifetime_ps": 10, "percent_of_heat_capacity_that_carries_half_the_heat": 0.25}, "frequency_below_which_heat_is_carried_cm-1": {"50%": 39, "90%": 111}, "percent_of_heat_by_frequency_cm-1": {"0 to 20": 8, "20 to 40": 46, "40 to 60": 24, "60 to 80": 7, "80 to 100": 4, "100 to 120": 2, "120 to 140": 2, "140 to 160": 1, "160 to 180": 1, "180 to 200": 1, "over 200": 4}, "percent_of_heat_by_branch": {"1": 26, "2": 30, "3": 24, "4": 4, "5": 2, "6": 1, "7 to 120": 14}, "modes_that_carry_the_most_heat": [{"branch": 1, "at": "q = (0, 0, 1/5)", "equivalent_wavevectors": 2, "frequency_cm-1": 20, "speed_km_per_s": 3.7, "lifetime_ps": 36, "percent_of_heat": 4.9}, {"branch": 3, "at": "q = (1/3, 0, 0)", "equivalent_wavevectors": 2, "frequency_cm-1": 34, "speed_km_per_s": 5.4, "lifetime_ps": 21, "percent_of_heat": 4.7}, {"branch": 1, "at": "q = (1/3, 0, −1/5)", "equivalent_wavevectors": 2, "frequency_cm-1": 22, "speed_km_per_s": 3.8, "lifetime_ps": 29, "percent_of_heat": 3.8}, {"branch": 2, "at": "q = (1/3, 1/5, 0)", "equivalent_wavevectors": 4, "frequency_cm-1": 33, "speed_km_per_s": 3.1, "lifetime_ps": 16, "percent_of_heat": 3.5}, {"branch": 3, "at": "q = (0, 0, 1/5)", "equivalent_wavevectors": 2, "frequency_cm-1": 39, "speed_km_per_s": 4.8, "lifetime_ps": 15, "percent_of_heat": 3.5}, {"branch": 2, "at": "q = (0, 0, 1/5)", "equivalent_wavevectors": 2, "frequency_cm-1": 23, "speed_km_per_s": 2.9, "lifetime_ps": 31, "percent_of_heat": 2.7}, {"branch": 3, "at": "q = (1/3, 1/5, 0)", "equivalent_wavevectors": 4, "frequency_cm-1": 48, "speed_km_per_s": 3.7, "lifetime_ps": 7.2, "percent_of_heat": 2.4}, {"branch": 2, "at": "q = (1/3, 1/5, −1/5)", "equivalent_wavevectors": 4, "frequency_cm-1": 36, "speed_km_per_s": 3.2, "lifetime_ps": 11, "percent_of_heat": 2.2}], "heat_capacity_weighted_anharmonic_linewidth_percent_of_frequency": 3.7, "cubic_forces_at_classical_thermal_displacements_percent_of_harmonic": 16, "four_phonon_percent_of_heat_carrying_phonons_scattering": 9, "tunnelling_percent_of_conductivity": 17}, "structure": {"cell": {"a": 17.409, "b": 6.053, "c": 8.625, "beta": 96.3}, "sites": [["U", "8f", 0.173, 0.1159, 0.1285], ["H", "8f", 0.0862, 0.4492, 0.6907], ["H", "8f", 0.1343, 0.4784, 0.3448], ["C", "8f", 0.0038, 0.114, 0.5401], ["O", "8f", 0.0522, 0.2419, 0.9826], ["O", "8f", 0.0666, 0.152, 0.6233], ["O", "8f", 0.1085, 0.4217, 0.2467], ["F", "8f", 0.1557, 0.0473, 0.39], ["F", "8f", 0.2023, 0.4079, 0.9805], ["F", "8f", 0.2327, 0.205, 0.7092]], "relaxed_in": "r²SCAN+U (U = 1 eV on uranium)", "starting_structure": "a measured one from the Crystallography Open Database"}, "ground_state": {"method": "r²SCAN+U", "program": "dft", "energy_above_hull_meV_per_atom": 4, "magnetic_order": "antiferromagnetic", "kind_of_order_is_decided_in_this_method": false}, "notes_on_the_results": {"notes": ["The isotopes' scattering is by Tamura's formula, with each atom's density of modes from our own sum over 8,333 wavevectors, in place of phono3py's widths.", "The four-phonon rates are our own sum of the golden rule. Beside the quartic constants, their amplitude has the cubic ones in second order, which cancel much of the quartic term where stiff bonds swing.", "Resonances, which the three-phonon rates already count, are subtracted from the four-phonon ones, and a rate that then falls below zero is set to zero.", "The direction of the lowest principal value lies along b.", "The mean conductivity may not be converged, since in the relaxation-time approximation it changes by 14% between a coarser mesh of phonons and this one.", "The conductivity along a may not be converged, since the mesh of phonons has no more wavevectors along a than the coarser one that checks it.", "The conductivity would be 8% higher without four-phonon scattering, and unchanged in the relaxation-time approximation.", "Our own correction for the longest sound waves, which phono3py's mesh samples poorly, gives 15% of the conductivity.", "The grains' walls are taken to scatter every phonon. The conductivity in grains includes 0.41 W/(m K) of tunnelling, which was calculated again with the walls' scattering added to the modes' widths. The values by axis within one grain include tunnelling.", "Tunnelling isn't calculated again for the mean values without four-phonon scattering and with one isotope of each element, but is held at 0.41 W/(m K).", "By the fitted force constants, the lowest optical mode at Γ is 68 cm⁻¹, with 87% of its kinetic energy on U; and the lowest mode of the waves that double the cell, at the zone-boundary point q = (1, 0, 0), is 21 cm⁻¹, moving the atoms mostly along c, with 74% of its kinetic energy on U and 16% on F. Under 40 cm⁻¹ the fit can be off by tens of cm⁻¹, and can hide a weak instability. A mode can be low because its atoms are heavy, so these shares needn't show which atom is held most loosely.", "A separate calculation of its harmonic spectrum, by frozen waves, found no imaginary mode at its own wavevectors.", "The remaining notes are on the crystal's structure and ground state.", "The magnetic order is undecided, since the lowest states are too close to rank with confidence.", "The gap depends on the order: in r²SCAN+U and on the same k-points, another state, with a net moment of 1.0 μB per formula unit of UH₂CO₃F₃, has a gap that is 0.14 eV narrower."]}, "run_times": {"this_property": ["Drawing of randomly displaced supercells: 6 s on 4 vCPUs (AMD EPYC).", "r²SCAN+U single point, 72 runs (spin-polarised): from 5.3 min (120 atoms, 6 k-points) to 70 min (200 atoms, 9 k-points) on 16 vCPUs (Intel Xeon), summing to 21 h.", "r²SCAN+U single point, 2 runs (200 atoms, 2×2×2 k-mesh, spin-polarised): 12 to 16 min each on 32 vCPUs (Intel Xeon).", "PBEsol+U single point, 3 runs (40 atoms, spin-polarised): from 36 s (24 k-points) to 3.5 min (100 k-points) on 16 vCPUs (Intel Xeon), summing to 5.0 min.", "PBEsol+U search for the lowest filling of the orbitals (40 atoms, 6 k-points, spin-polarised, light settings): 3.8 min on 4 vCPUs (Intel Xeon).", "PBEsol+U relaxation (40 atoms, 24 k-points, spin-polarised, 10 steps): 6.2 min on 16 vCPUs (Intel Xeon).", "PBEsol+U single point with band energies, 2 runs (40 atoms, 100 k-points, spin-polarised): 2.8 min (bands at 56 k-points) and 3.0 min (bands at 43 k-points) on 16 vCPUs (Intel Xeon).", "PBEsol+U DFPT permittivity and Born charges with their ground state (40 atoms, 24 k-points, spin-polarised): 14 min on 16 vCPUs (Intel Xeon).", "phono3py and our own script, phonon Boltzmann transport with three-phonon scattering and randomly sampled four-phonon processes, after a fit of force constants to given forces (40 atoms, 150 three-phonon q-points): 40 min on 16 vCPUs (AMD EPYC).", "Together these used 375 vCPU-hours."]}}